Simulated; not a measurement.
{"formula": "Rh2O3", "space_group": "R-3c", "property": "an insulator's gap by GW with its levels iterated, and r²SCAN's screening held", "method": {"name": "evGW₀, starting from the crystal as relaxed in r²SCAN", "program": "VASP 6.6.1; our DFT code", "as_run": ["evGW₀, by VASP on top of our DFT code's G₀W₀, on the structure that r²SCAN relaxed in our DFT code, without spin–orbit coupling or phonons. The levels in G are iterated, while the orbitals and the screening stay r²SCAN's."], "by_quantity": ["band gap, least direct gap: evGW₀"], "in_general": "The quasiparticle levels are put back into the Green's function until they reproduce themselves, while the orbitals and the screening stay r²SCAN's. That suits s and p semiconductors, and fails where r²SCAN's bands are poor. Spin–orbit coupling and phonons are left out. On nine simple solids it missed measured gaps, with phonons' effect removed, by 0.1 eV on average and 0.4 at worst. Our DFT code calculates the first step and VASP the further cycles. Our own scripts extrapolate the first step in plane waves and k-points, add the cycles' change, and interpolate onto denser bands."}, "notes": ["evGW₀, by VASP on top of our DFT code's G₀W₀, on the structure that r²SCAN relaxed in our DFT code, without spin–orbit coupling or phonons. The levels in G are iterated, while the orbitals and the screening stay r²SCAN's."], "structure": {"cell": {"a": 5.139, "c": 13.879}, "sites": [["Rh", "12c", 0, 0, 0.151], ["O", "18e", 0.2998, 0, 0.25]], "relaxed_in": "r²SCAN", "starting_structure": "a calculated one from the Materials Project"}, "values": {"band_gap_by_evGW₀_in_eV": 1.76, "least_direct_gap_by_evGW₀_in_eV": 1.93}, "notes_on_the_results": {"notes": ["Band gap by evGW₀: 1.76 eV, indirect, from Γ to the zone-boundary point k = (0, 0.5, 1). The least direct gap is 1.93 eV, at a point near k = (0, 0.27, 0.36). Here k is in the reciprocal axes of the conventional cell.", "Between the two edge states r²SCAN gives a gap of 0.98 eV, one step of GW from it gives 1.62 and evGW₀ gives 1.76.", "One step keeps only the share Z of the correction, 0.70 at the top and 0.71 at the bottom, and iterating the levels restores part of the rest.", "Convergence: the first step is our DFT code's, extrapolated in its k-mesh and basis, with a remainder that is fitted to higher cutoffs in small cells. What the cycles add to it is VASP's, on 32 k-points with the screening cut off at 100 eV. The numerical error is about ±0.08 eV, its largest part from the first step's extrapolations."], "on_the_method": {"caveats": ["The numerical error is about ±0.08 eV, its largest part from the first step's extrapolations."], "uncertainty_of_the_calculation": {"band gap": "0.08 eV"}}}, "run_times": {"this_calculation": ["Our DFT code, G₀W₀@r²SCAN quasiparticle energies with their ground state, 5 runs (10 atoms): from 6 s (4 k-points, 292 bands, 100 eV screening cutoff) to 17 min (4 k-points, 1,974 bands, 400 eV screening cutoff) on 4 vCPUs (Intel Xeon), summing to 25 min.", "Our DFT code, G₀W₀@r²SCAN quasiparticle energies with their ground state (10 atoms, 128 k-points, 292 bands, 100 eV screening cutoff): 3.2 min on 16 vCPUs (AMD EPYC).", "Our DFT code, r²SCAN single point with band energies (10 atoms, 6×6×6 k-mesh, bands at 21 k-points): 6 s on 4 vCPUs (Intel Xeon)."]}}